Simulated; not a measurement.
{"material": "ScAl₃ on diamond(001)", "family": "contacts to diamond", "design": {"semiconductor": "diamond", "face": "(001)", "contact": "ScAl3", "termination": null}, "name": "ScAl₃ on diamond(001)", "semiconductor": "diamond", "semiconductor_face": "(001)", "contact": "ScAl3", "contact_structure": "Cu₃Au type", "contact_space_group": "Pm-3m", "spin": "none, so any magnetic order is left out", "terminating_element": null, "segregated_element": null, "method": "Periodic cells of alternating semiconductor and contact, each with two interfaces and its own orientation of the contact, which takes the strain. The learned potential PET-MAD chose each cell's endings and arrangement. Our DFT code then relaxed all but the semiconductor's middle in r²SCAN (PAW, 480 eV). A barrier joins r²SCAN's Fermi level to the bulk's HSE06 band edges through the electrostatic potential in that middle, with spin–orbit coupling in the valence edge. It and the interface energy are means of the cell's two interfaces. The interface energy is against the bulk semiconductor and the strained contact, whose strain energy is the learned potential's, at the chemical potentials given, which are in the middle of any range that is left free, and against the pure element for any added atoms. That with no reservoir has each cell at the potentials that favour it least, of those that the two crystals allow. A relaxation has settled once its forces are under 0.12 eV/Å and the next step promises under 0.03 eV, or once they are under 0.35 eV/Å and two steps have gained under 0.03 eV.", "check_against_measurements": {"summary": "This method failed its comparison with measurements on such contacts. Against published hole barriers of 38 contacts on bare or terminated diamond, it was 0.62 eV off (root mean square), and 0.31 eV too high on average. The difference between two contacts or terminations was 0.66 eV off, which ties with the 0.67 eV of predicting none. Compounds and interface energies are unchecked. That comparison came before terminated faces were made to keep their order, and a rerun of most of those cases was no better. The calculated gap is 5.30 eV, against a measured 5.47 (as quoted by Baumann and Nemanich, Journal of Applied Physics 83, 2072, 1998). So these values are this method's, and aren't known to be a real contact's.", "properties": {}}, "notes": ["with one cell, the barrier is that of the arrangement found, and another search could give a different one", "every interface is clean and at 0 K; the search lets the outer 3 to 4 Å of each crystal mix, which for a reactive metal can take up most or all of the contact, as that may be only 11 Å thick", "the search is short and can miss the lowest arrangement, and the barriers have no image lowering or band bending", "the k-mesh is shifted to leave out the zone's centre, so states at a band's very edge aren't sampled; a negative barrier means that the Fermi level lies in the band, and its size is rough", "VASP supplied the band edges' small steps from the k-mesh to the true extrema, and the spin–orbit shift"], "electron_barrier_eV": 3.87, "hole_barrier_eV": 1.42, "hse06_band_gap_eV": 5.3, "interface_energy_J_per_m2": 3.39, "interface_energy_with_no_reservoir_J_per_m2": 3.72, "values_are": "means over the cells", "cells_without_a_result": 0, "barrier_standard_error_eV": 0.14, "barrier_standard_error_is": "from the 0.14 eV by which such a contact's cells usually scatter", "chemical_potentials_against_the_elements_eV": {"C": 0.0, "Sc": -0.98, "Al": -0.33}, "cells": [{"contact_face": "(100)", "contact_strains_percent": [-2.6, -2.6], "area_angstrom2": 31.7, "formula": "C90Al20Sc8", "electron_barrier_eV": 3.87, "hole_barrier_eV": 1.42, "interface_energy_J_per_m2": 3.39, "k_mesh": [6, 6, 1], "largest_force_eV_per_angstrom": 0.218, "relaxation_settled": true, "thickest_mixed_layer_angstrom": 0.0, "contact_atoms": 28, "contact_atoms_over_3.6_angstrom_from_the_semiconductors": 20, "structure_from_the_learned_potential": {"lattice_angstrom": [[2.518, 5.035, 0.0], [-5.035, 2.518, 0.0], [-1.443, -1.341, 31.13]], "species": ["Al", "Al", "Al", "Al", "Al", "Sc", "Al", "Sc", "C", "C", "C", "C", "C", "C", "C", "C", "C", "C", "C", "C", "C", "C", "C", "C", "C", "C", "C", "C", "C", "C", "C", "C", "C", "C", "C", "C", "C", "C", "C", "C", "C", "C", "C", "C", "C", "C", "C", "C", "C", "C", "C", "C", "C", "C", "C", "C", "C", "C", "C", "C", "C", "C", "C", "C", "C", "C", "C", "C", "C", "C", "C", "C", "C", "C", "C", "C", "C", "C", "C", "C", "C", "C", "C", "C", "C", "C", "C", "C", "C", "C", "C", "C", "C", "C", "C", "C", "C", "C", "Sc", "Al", "Sc", "Al", "Al", "Al", "Al", "Al", "Sc", "Sc", "Al", "Al", "Al", "Al", "Al", "Al", "Sc", "Sc", "Al", "Al"], "cartesian_positions_angstrom": [[-0.39, 3.9, -11.87], [-2.879, 5.21, -11.84], [-4.234, 2.722, -11.81], [-1.71, 1.421, -11.805], [0.156, 2.216, -9.809], [-2.362, 3.346, -9.622], [-0.051, 5.21, -9.599], [-2.529, 6.516, -9.253], [-1.277, 5.034, -8.063], [-1.247, 2.077, -7.994], [-3.789, 4.609, -7.979], [1.233, 5.462, -7.952], [-3.783, 2.925, -7.948], [-2.502, 4.982, -7.189], [-0.044, 5.08, -7.158], [-2.52, 2.528, -7.142], [-0.011, 2.417, -7.136], [-0.01, 0.082, -7.125], [0.015, 3.756, -6.292], [-2.538, 6.3, -6.281], [-2.462, 3.762, -6.212], [-0.056, 6.303, -6.216], [-0.009, 1.265, -6.152], [1.255, 3.775, -5.38], [-1.24, 3.78, -5.351], [-1.28, 6.303, -5.351], [-3.772, 3.769, -5.318], [-1.276, 1.266, -5.312], [-3.766, 5.039, -4.457], [-1.257, 5.041, -4.455], [1.25, 5.03, -4.455], [-3.777, 2.517, -4.442], [-1.258, 2.526, -4.443], [0.0, 5.036, -3.561], [-2.518, 2.518, -3.561], [-2.518, 5.036, -3.561], [0.0, 0.0, -3.561], [0.0, 2.518, -3.561], [0.0, 6.294, -2.67], [-2.518, 3.777, -2.67], [-2.518, 6.294, -2.67], [0.0, 1.259, -2.67], [0.0, 3.777, -2.67], [1.259, 3.777, -1.78], [-1.259, 1.259, -1.78], [-1.259, 3.777, -1.78], [-1.259, 6.294, -1.78], [-3.777, 3.777, -1.78], [1.259, 5.036, -0.89], [-1.259, 2.518, -0.89], [-1.259, 5.036, -0.89], [-3.777, 2.518, -0.89], [1.259, 2.518, -0.89], [-2.518, 5.036, 0.0], [0.0, 0.0, 0.0], [0.0, 2.518, 0.0], [0.0, 5.036, 0.0], [-2.518, 2.518, 0.0], [-2.518, 6.294, 0.89], [0.0, 1.259, 0.89], [0.0, 3.777, 0.89], [-2.518, 1.259, 0.89], [-2.518, 3.777, 0.89], [-1.259, 3.777, 1.78], [-1.259, 6.294, 1.78], [-3.777, 3.777, 1.78], [1.259, 3.777, 1.78], [-1.259, 1.259, 1.78], [-1.259, 5.036, 2.67], [-3.777, 2.518, 2.67], [1.259, 2.518, 2.67], [1.259, 5.036, 2.67], [-1.259, 2.518, 2.67], [0.0, 2.518, 3.561], [0.0, 5.036, 3.561], [-2.518, 2.518, 3.561], [-2.518, 5.036, 3.561], [0.0, 0.0, 3.561], [-2.501, 6.292, 4.429], [-0.023, 3.778, 4.427], [-2.546, 3.778, 4.46], [-2.49, 1.257, 4.446], [0.004, 1.262, 4.484], [1.249, 3.769, 5.254], [-1.19, 6.283, 5.311], [-1.319, 3.79, 5.324], [-1.245, 1.253, 5.386], [-3.795, 3.789, 5.401], [1.26, 4.945, 6.229], [-1.245, 5.038, 6.233], [1.247, 2.607, 6.248], [-3.759, 2.461, 6.262], [-1.298, 2.577, 6.302], [-2.523, 7.142, 7.026], [-2.502, 5.418, 7.062], [0.006, 4.683, 7.091], [-0.002, 2.898, 7.082], [-2.545, 2.519, 7.196], [-1.059, 1.154, 8.356], [-2.728, 4.066, 8.682], [-1.367, 6.558, 8.76], [0.091, 3.658, 9.002], [0.649, 1.32, 10.776], [-1.805, 2.581, 10.856], [1.87, 3.894, 10.924], [-0.611, 5.142, 11.029], [0.019, 3.207, 13.029], [-3.773, 2.0, 13.026], [-1.259, 0.71, 13.044], [-2.498, 4.489, 13.001], [-0.613, 5.128, 15.1], [0.64, 1.341, 15.107], [1.906, 3.86, 15.102], [-1.879, 2.618, 15.103], [0.022, 3.242, 17.18], [-3.765, 1.967, 17.178], [-1.234, 0.713, 17.229], [-2.5, 4.492, 17.192]]}, "structure_relaxed_in_r2scan": {"lattice_angstrom": [[2.518, 5.035, 0.0], [-5.035, 2.518, 0.0], [-1.506, -1.349, 30.99]], "species": ["Al", "Al", "Al", "Al", "Al", "Sc", "Al", "Sc", "C", "C", "C", "C", "C", "C", "C", "C", "C", "C", "C", "C", "C", "C", "C", "C", "C", "C", "C", "C", "C", "C", "C", "C", "C", "C", "C", "C", "C", "C", "C", "C", "C", "C", "C", "C", "C", "C", "C", "C", "C", "C", "C", "C", "C", "C", "C", "C", "C", "C", "C", "C", "C", "C", "C", "C", "C", "C", "C", "C", "C", "C", "C", "C", "C", "C", "C", "C", "C", "C", "C", "C", "C", "C", "C", "C", "C", "C", "C", "C", "C", "C", "C", "C", "C", "C", "C", "C", "C", "C", "Sc", "Al", "Sc", "Al", "Al", "Al", "Al", "Al", "Sc", "Sc", "Al", "Al", "Al", "Al", "Al", "Al", "Sc", "Sc", "Al", "Al"], "cartesian_positions_angstrom": [[-0.323, 3.902, -11.808], [-2.825, 5.203, -11.793], [-4.181, 2.713, -11.766], [-1.657, 1.416, -11.759], [0.181, 2.187, -9.809], [-2.327, 3.337, -9.602], [-0.04, 5.236, -9.576], [-2.506, 6.539, -9.248], [-1.267, 5.027, -8.066], [-1.236, 2.083, -7.976], [-3.788, 4.622, -7.968], [1.236, 5.467, -7.949], [-3.78, 2.917, -7.941], [-2.507, 4.991, -7.179], [-0.032, 5.088, -7.148], [-2.52, 2.519, -7.126], [0.0, 2.423, -7.118], [-0.012, 0.085, -7.104], [0.012, 3.77, -6.297], [-2.541, 6.297, -6.28], [-2.46, 3.763, -6.219], [-0.06, 6.309, -6.209], [-0.004, 1.263, -6.144], [1.25, 3.775, -5.379], [-1.233, 3.778, -5.352], [-1.289, 6.3, -5.345], [-3.761, 3.775, -5.316], [-1.279, 1.265, -5.312], [-3.766, 5.042, -4.454], [-1.258, 5.037, -4.455], [1.249, 5.03, -4.454], [-3.778, 2.517, -4.444], [-1.258, 2.525, -4.444], [0.0, 5.036, -3.561], [-2.518, 2.518, -3.561], [-2.518, 5.036, -3.561], [0.0, 0.0, -3.561], [0.0, 2.518, -3.561], [0.0, 6.294, -2.67], [-2.518, 3.777, -2.67], [-2.518, 6.294, -2.67], [0.0, 1.259, -2.67], [0.0, 3.777, -2.67], [1.259, 3.777, -1.78], [-1.259, 1.259, -1.78], [-1.259, 3.777, -1.78], [-1.259, 6.294, -1.78], [-3.777, 3.777, -1.78], [1.259, 5.036, -0.89], [-1.259, 2.518, -0.89], [-1.259, 5.036, -0.89], [-3.777, 2.518, -0.89], [1.259, 2.518, -0.89], [-2.518, 5.036, 0.0], [0.0, 0.0, 0.0], [0.0, 2.518, 0.0], [0.0, 5.036, 0.0], [-2.518, 2.518, 0.0], [-2.518, 6.294, 0.89], [0.0, 1.259, 0.89], [0.0, 3.777, 0.89], [-2.518, 1.259, 0.89], [-2.518, 3.777, 0.89], [-1.259, 3.777, 1.78], [-1.259, 6.294, 1.78], [-3.777, 3.777, 1.78], [1.259, 3.777, 1.78], [-1.259, 1.259, 1.78], [-1.259, 5.036, 2.67], [-3.777, 2.518, 2.67], [1.259, 2.518, 2.67], [1.259, 5.036, 2.67], [-1.259, 2.518, 2.67], [0.0, 2.518, 3.561], [0.0, 5.036, 3.561], [-2.518, 2.518, 3.561], [-2.518, 5.036, 3.561], [0.0, 0.0, 3.561], [-2.501, 6.289, 4.427], [-0.017, 3.777, 4.427], [-2.543, 3.781, 4.463], [-2.486, 1.258, 4.453], [0.006, 1.263, 4.485], [1.254, 3.769, 5.254], [-1.194, 6.286, 5.317], [-1.312, 3.793, 5.329], [-1.24, 1.254, 5.391], [-3.792, 3.788, 5.407], [1.268, 4.944, 6.216], [-1.251, 5.042, 6.236], [1.256, 2.61, 6.248], [-3.757, 2.467, 6.266], [-1.284, 2.577, 6.287], [-2.518, 7.145, 7.032], [-2.503, 5.437, 7.066], [0.009, 4.655, 7.077], [0.004, 2.918, 7.08], [-2.535, 2.522, 7.201], [-1.059, 1.134, 8.355], [-2.676, 4.052, 8.649], [-1.364, 6.569, 8.754], [0.138, 3.659, 8.979], [0.685, 1.314, 10.795], [-1.798, 2.553, 10.851], [1.88, 3.877, 10.94], [-0.619, 5.119, 11.034], [0.006, 3.225, 13.035], [-3.752, 1.951, 13.059], [-1.238, 0.701, 12.964], [-2.514, 4.466, 12.91], [-0.615, 5.107, 15.086], [0.646, 1.331, 15.059], [1.903, 3.835, 15.075], [-1.872, 2.605, 15.074], [0.002, 3.236, 17.114], [-3.744, 1.949, 17.106], [-1.223, 0.686, 17.22], [-2.506, 4.489, 17.167]]}}], "notes_on_the_results": {"notes": ["the search could add or remove atoms at the chemical potentials given, as if from a reservoir, and the interface energy includes what that gained; had the two crystals been their only source, with pure elements left over, the same cells would give 3.72 J/m², or less if those elements reacted in turn"]}, "run_times": ["structure search with the learned potential PET-MAD (118 atoms): 832 s on 16 vCPUs (AMD EPYC).", "r²SCAN relaxation in our DFT code (118 atoms): 118 s on 16 vCPUs (AMD EPYC).", "r²SCAN single point in our DFT code (118 atoms): 209 s on 16 vCPUs (Intel Xeon)."]}